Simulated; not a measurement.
{"formula": "Sr2CaWO6", "space_group": "P2_1/c", "property": "relaxed structure and ground state", "method": {"name": "BEEF-vdW", "program": "VASP 6.6.1", "in_general": "The crystal is relaxed with density functional theory in VASP, a plane-wave PAW code, using BEEF-vdW, a nonlocal van der Waals functional that was trained on molecules, solids and surfaces, with spin. DFT starts from a learned potential's guess (PET-MAD or PET-OMat) where that lies near the starting structure, and from the starting structure too where the guess goes far. A few collinear magnetic orders are tried wherever a moment survives, and the relaxation keeps the starting symmetry unless such an order lowers it. All this is at 0 K, for perfectly ordered crystals, without zero-point energy, spin–orbit coupling or a Hubbard U. VASP gives the energies, forces and stresses, and our own optimiser moves the atoms and the cell, with the stress corrected for the finite cutoff."}, "structure": {"cell": {"a": 5.825, "b": 5.947, "c": 10.148, "beta": 125.23}, "sites": [["Sr", "4e", 0.2389, 0.0424, 0.7486], ["Ca", "2a", 0, 0, 0], ["W", "2d", 0.5, 0, 0.5], ["O", "4e", 0.192, 0.1874, 0.4596], ["O", "4e", 0.2682, 0.7334, 0.4512], ["O", "4e", 0.3577, 0.0283, 0.274]], "relaxed_in": "BEEF-vdW", "starting_structure": "a measured one from the Crystallography Open Database", "before_relaxation": {"space_group": "P2_1/c", "cell": {"a": 5.8, "b": 5.813, "c": 10.047, "beta": 125.23}, "sites": [["Sr", "4e", 0.2488, 0.0358, 0.7498], ["Ca", "2a", 0, 0, 0], ["W", "2d", 0.5, 0, 0.5], ["O", "4e", 0.181, 0.169, 0.458], ["O", "4e", 0.299, 0.717, 0.46], ["O", "4e", 0.355, 0.018, 0.276]]}}, "values": {"volume_Å3_per_atom": 14.36, "density_g_per_cm3": 5.73, "formation_energy_eV_per_atom": -2.871, "band_gap_eV": 3.18, "least_direct_gap_eV": 3.23, "magnetic_order": "none"}, "measured": ["Measured at 293 K: a = 5.800 Å, b = 5.813 Å, c = 10.047 Å and β = 125.23° (Madariaga et al., Acta Crystallographica B, 2010; COD 2104688). The relaxed volume is 3.8% larger. In the measured cell, the relaxed fractional coordinates put every atom within 0.18 Å of its measured place."], "notes_on_the_results": {"notes": ["Relaxed Sr₂CaWO₆: space group P2_1/c, 20 atoms in the primitive cell, 14.36 Å³ per atom, 5.73 g/cm³", "Neighbours: Sr has 8 O at 2.52 to 2.95 Å [2 more O at 3.37 to 3.44 Å]. Ca has 6 O (2 at 2.32, 2 at 2.33 and 2 at 2.35 Å) [CaO₆ octahedron]. W has 6 O (2 at 1.94 and 4 at 1.95 Å) [WO₆ octahedron]. O1 has 1 W at 1.94 Å, 1 Ca at 2.32 Å and 3 Sr (1 at 2.55, 1 at 2.81 and 1 at 2.91 Å). O2 has 1 W at 1.95 Å, 1 Ca at 2.35 Å and 3 Sr (1 at 2.56, 1 at 2.78 and 1 at 2.95 Å). O3 has 1 W at 1.95 Å, 1 Ca at 2.33 Å and 2 Sr at 2.52 and 2.62 Å. The shortest Sr–Ca distance is 3.41 Å and Sr–W 3.43 Å.", "DFT ends in this structure both from the starting structure and from a learned potential's guess.", "Formation energy: −2.871 eV per atom, from fcc Sr (space group Fm-3m), fcc Ca (space group Fm-3m), bcc W (space group Im-3m) and O₂ molecules.", "Magnetism: no moments survive from a start with parallel spins.", "Band gap (BEEF-vdW): 3.18 eV, indirect, from a point near k = (0.03, 0.37, 0.26) to Γ. The least direct gap is 3.23 eV, at Γ. Here k is in the reciprocal axes of the conventional cell."]}, "run_times": {"this_calculation": ["VASP, BEEF-vdW single point, 3 runs (20 atoms): from 75 s to 4.5 min (both of those: 24 k-points, spin-polarised, light settings) on 32 vCPUs, summing to 9.3 min.", "The learned potential PET-OMat, finite-difference Hessian to precondition DFT's relaxation, 2 runs (20 atoms): 11 s each on 4 vCPUs (AMD EPYC).", "VASP, BEEF-vdW relaxation, 2 runs (20 atoms): 5.9 min (12 k-points, 6 steps) and 8.9 min (24 k-points, 3 steps) on 32 vCPUs (AMD EPYC).", "VASP, BEEF-vdW single point with band energies (20 atoms, 36 k-points, bands at 154 k-points): 8.9 min on 32 vCPUs (AMD EPYC).", "Together these used 18 vCPU-hours."]}}